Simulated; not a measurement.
{"material": "amorphous Ge₁₉Sn₅Se₇₆", "family": "selector and phase-change alloys", "design": {"base": "Se", "second": "Sn", "second_percent": 5, "third": "Ge", "third_percent": 19, "fourth": null, "fourth_percent": 0}, "nominal_atomic_percent": {"Ge": 19.0, "Se": 76.0, "Sn": 5.0}, "method": "One cell of this glass, which learned potentials quenched from the melt and DFT then relaxed. One cell's values scatter about the glass's. The melts were cooled under a load, which was chosen to bring six trial glasses near their measured densities. So fast a quench leaves more disorder than a real glass has, and the composition may really crystallise or unmix. VASP then calculated the cells in r²SCAN+rVV10 at one k-point, without spin. A learned potential proposes how the ions follow a strain or a field, and directions in which it slides are pinned. That can leave one cell's modulus a fifth too high. The moduli are Voigt's averages, an upper bound. Neighbours are counted within 0.4 Å of the sum of their covalent radii but not across four-membered rings, and their means are over the atoms. The mean bond length averages each kind of bond's median. The formation energy is from the elements' crystals and molecules, with no correction. The electrons' responses are plain r²SCAN's. The spectrum is of independent electrons on a finer mesh, with the empty bands raised by HSE06's shift. Tauc's line is fitted where α is 100,000 to 400,000 per cm. The index is at 1550 nm, from that spectrum alone. The index leaves out the defects' absorption, below the Tauc gap or under 0.25 eV in r²SCAN. A nearly gapless cell's index can be a fifth from the others'.", "check_against_measurements": {"summary": "Against measurements on chalcogenide films and glasses, this method's mean error, and its root-mean-square error in a change, were: density 3% low and 4% (32 cases, and 1 with no value); Young's modulus 14% low and 20% (32 cases); index 7% high and 11% (18 cases); dielectric constant κ 4% high and 24% (8 cases, and 2 with no value); Tauc gap 22% low and 29% (27 cases). Over amorphous materials of all sorts, they were 1% high and 2% for 50 bond lengths, and 1% high and 13% for 53 coordination numbers. Between like materials the Tauc gap did no better than predicting no change. There were too few cases to judge dielectric constant κ. No formation energy or thermal conductivity was compared.", "properties": {"density": {"bar": "met", "least_change_taken_as_resolved": "10%"}, "Young's modulus": {"bar": "missed, with an error in a change of 20%, against a bar of 13% and 44% for predicting no change", "least_change_taken_as_resolved": "22%"}, "refractive index": {"bar": "missed, with an error in a change of 11%, against a bar of 3.5% and 22% for predicting no change", "least_change_taken_as_resolved": "13%"}, "mean bond length": {"bar": "missed, with an error in a change of 2.7% among films, against a bar of 2% and 22% for predicting no change", "least_change_taken_as_resolved": "4%"}, "mean coordination number": {"bar": "missed, with an error in a change of 13% (15% among films), against a bar of 10% and 69% for predicting no change", "least_change_taken_as_resolved": "17%"}}, "failed": {"Tauc gap, between like materials": "an error in a change of 29%, against a bar of 9% and 24% for predicting no change"}}, "atoms_in_the_cell": {"Ge": 19, "Se": 76, "Sn": 5}, "density_g_per_cm3": 4.169, "youngs_modulus_gpa": 12.306, "mean_coordination": 2.48, "mean_bond_length_angstrom": 2.402, "formation_energy_ev_per_atom": -0.139, "static_dielectric_constant": 7.71, "refractive_index": 2.45, "tauc_gap_ev": 1.681, "bulk_modulus_gpa": 9.631, "shear_modulus_gpa": 4.781, "electronic_dielectric_constant": 5.923, "hse06_gap_between_levels_at_gamma_ev": 2.078, "failures": [], "structure_from_the_learned_potential": {"cubic_cell_side_angstrom": 14.563, "positions_angstrom": {"Ge": [[13.737, 7.032, 4.909], [6.913, 7.162, 7.44], [8.32, 13.23, 10.389], [4.739, 7.484, 13.214], [1.181, 12.999, 11.258], [4.345, 6.007, 1.782], [3.988, 13.606, 2.41], [5.423, 8.113, 10.395], [7.295, 3.813, 6.534], [7.656, 3.241, 12.705], [13.303, 3.288, 10.105], [6.121, 13.135, 4.526], [11.397, 10.381, 13.949], [14.269, 3.747, 13.364], [9.162, 8.767, 1.728], [6.768, 8.293, 3.269], [2.912, 12.708, 13.805], [14.298, 11.437, 0.924], [12.469, 9.481, 3.563]], "Se": [[1.416, 13.923, 9.08], [1.347, 1.419, 3.66], [13.685, 14.493, 8.78], [2.102, 11.3, 0.991], [2.089, 1.298, 5.908], [2.08, 9.162, 4.985], [8.278, 12.615, 7.194], [10.635, 1.518, 5.703], [0.202, 4.406, 2.287], [13.622, 9.595, 14.168], [7.226, 3.757, 4.166], [8.876, 12.483, 12.648], [8.466, 13.121, 3.994], [5.366, 3.161, 13.364], [2.771, 8.362, 14.139], [7.089, 9.893, 1.521], [2.083, 4.409, 7.682], [13.191, 13.32, 14.489], [9.92, 0.238, 9.826], [6.104, 13.995, 10.636], [1.374, 10.379, 6.861], [8.52, 6.751, 2.74], [14.481, 5.374, 10.387], [1.619, 13.883, 2.674], [12.576, 5.231, 14.021], [10.557, 11.024, 11.786], [4.639, 11.596, 3.505], [12.731, 8.96, 5.872], [10.76, 7.674, 11.1], [5.872, 2.7, 1.083], [1.385, 14.419, 13.188], [11.204, 12.319, 0.785], [10.969, 3.625, 10.164], [12.73, 5.062, 5.762], [2.227, 6.432, 0.773], [1.41, 4.856, 12.124], [10.267, 8.319, 14.306], [3.893, 2.594, 10.494], [8.699, 5.247, 13.455], [5.167, 0.595, 3.739], [4.569, 6.094, 11.307], [14.06, 8.606, 9.727], [13.675, 10.887, 9.265], [13.244, 7.457, 2.608], [9.333, 4.762, 7.322], [3.462, 8.493, 9.079], [6.093, 6.487, 0.294], [6.827, 1.564, 7.072], [12.019, 7.623, 9.142], [2.097, 2.481, 9.026], [3.061, 11.601, 11.704], [13.701, 1.897, 11.986], [10.235, 10.219, 3.257], [4.689, 7.281, 3.762], [7.595, 7.702, 9.621], [3.266, 3.318, 5.919], [1.496, 6.939, 5.475], [8.62, 0.146, 2.293], [13.569, 12.03, 11.309], [3.248, 10.726, 8.204], [5.558, 5.214, 7.327], [5.937, 12.872, 6.872], [12.699, 1.181, 4.571], [5.698, 9.018, 6.607], [5.817, 9.412, 12.333], [4.052, 3.656, 2.165], [8.56, 1.318, 13.682], [0.493, 2.649, 0.753], [4.849, 13.655, 0.163], [10.693, 3.732, 2.157], [13.899, 11.348, 3.264], [13.604, 2.125, 8.021], [8.322, 11.239, 9.072], [7.663, 3.597, 10.388], [8.933, 6.834, 6.263], [7.468, 9.593, 5.169]], "Sn": [[6.143, 1.741, 9.533], [12.735, 3.579, 3.655], [9.252, 2.256, 3.664], [10.883, 5.286, 12.094], [10.65, 0.188, 12.414]]}}, "structure_relaxed_by_dft": {"cubic_cell_side_angstrom": 14.7, "positions_angstrom": {"Ge": [[13.82, 7.092, 4.891], [6.966, 7.209, 7.512], [8.475, 13.406, 10.477], [4.809, 7.525, 13.341], [1.16, 13.099, 11.353], [4.433, 6.043, 1.803], [3.995, 13.724, 2.444], [5.509, 8.183, 10.51], [7.397, 3.858, 6.623], [7.771, 3.268, 12.803], [13.464, 3.371, 10.244], [6.172, 13.276, 4.571], [11.479, 10.428, 14.084], [14.406, 3.799, 13.528], [9.216, 8.812, 1.738], [6.831, 8.344, 3.331], [2.879, 12.817, 13.944], [14.395, 11.539, 0.9], [12.535, 9.557, 3.555]], "Se": [[1.404, 14.067, 9.199], [1.376, 1.446, 3.688], [13.794, 14.676, 8.918], [2.074, 11.42, 1.012], [2.122, 1.315, 5.934], [2.077, 9.202, 5.015], [8.384, 12.841, 7.254], [10.732, 1.58, 5.719], [0.186, 4.424, 2.324], [13.731, 9.681, 14.274], [7.29, 3.758, 4.248], [9.075, 12.689, 12.764], [8.517, 13.309, 4.016], [5.473, 3.165, 13.46], [2.86, 8.414, 14.312], [7.137, 9.937, 1.554], [2.197, 4.4, 7.702], [13.224, 13.399, 14.609], [10.05, 0.312, 9.914], [6.24, 14.141, 10.694], [1.387, 10.352, 6.942], [8.596, 6.802, 2.784], [14.583, 5.47, 10.624], [1.626, 14.015, 2.736], [12.725, 5.301, 14.205], [10.587, 11.031, 11.918], [4.684, 11.72, 3.548], [12.827, 9.03, 5.864], [10.928, 7.813, 11.336], [5.934, 2.712, 1.062], [1.313, 14.492, 13.318], [11.27, 12.355, 0.803], [11.136, 3.795, 10.276], [12.821, 5.126, 5.76], [2.304, 6.484, 0.803], [1.424, 4.911, 12.303], [10.383, 8.345, 14.485], [3.978, 2.561, 10.62], [8.828, 5.287, 13.539], [5.197, 0.588, 3.76], [4.655, 6.144, 11.41], [14.136, 8.783, 9.702], [13.687, 11.053, 9.295], [13.304, 7.529, 2.588], [9.413, 4.845, 7.402], [3.527, 8.546, 9.223], [6.156, 6.488, 0.277], [6.928, 1.613, 7.168], [12.079, 7.766, 9.289], [2.181, 2.53, 9.125], [3.047, 11.714, 11.836], [13.826, 1.964, 12.11], [10.302, 10.298, 3.244], [4.764, 7.308, 3.81], [7.666, 7.817, 9.687], [3.398, 3.288, 5.973], [1.443, 6.983, 5.449], [8.631, 0.189, 2.289], [13.67, 12.127, 11.39], [3.274, 10.747, 8.244], [5.632, 5.23, 7.435], [6.021, 12.985, 6.922], [12.81, 1.238, 4.591], [5.708, 9.036, 6.67], [5.9, 9.462, 12.475], [4.116, 3.684, 2.146], [8.657, 1.329, 13.777], [0.463, 2.67, 0.782], [4.814, 13.787, 0.175], [10.777, 3.728, 2.141], [14.003, 11.401, 3.241], [13.744, 2.172, 8.169], [8.498, 11.438, 9.114], [7.758, 3.628, 10.485], [8.979, 6.897, 6.302], [7.458, 9.673, 5.236]], "Sn": [[6.245, 1.768, 9.632], [12.819, 3.626, 3.663], [9.327, 2.279, 3.682], [11.052, 5.382, 12.261], [10.81, 0.26, 12.52]]}}, "run_times": ["melt and quench on a learned NEP in LAMMPS, and an anneal on PET-MAD-S 1.6, 6 runs (100 atoms): 682 to 1,176 s each on 4 vCPUs (AMD EPYC, Intel Xeon).", "r²SCAN+rVV10 relaxation in VASP, 6 runs (100 atoms): 448 to 1,240 s each on 16 vCPUs (AMD EPYC, Intel Xeon).", "r²SCAN response to a field in VASP, 4 runs (100 atoms): 1,465 to 3,183 s each on 16 vCPUs (AMD EPYC, Intel Xeon).", "r²SCAN+rVV10 force constants in VASP, 4 runs (100 atoms): 449 to 783 s each on 16 vCPUs (AMD EPYC, Intel Xeon).", "r²SCAN+rVV10 elastic constants in VASP, 6 runs (100 atoms): 607 to 1,393 s each on 16 vCPUs (AMD EPYC, Intel Xeon).", "HSE06 levels in VASP, 4 runs (100 atoms): 159 to 541 s each on 16 vCPUs (AMD EPYC).", "r²SCAN optical spectrum in VASP, 4 runs (100 atoms): 421 to 1,319 s each on 16 vCPUs (AMD EPYC)."]}